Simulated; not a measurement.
{"formula": "SrGa2Si2", "space_group": "I4/mmm", "property": "orbital make-up of the electronic states", "method": {"name": "r²SCAN, with Löwdin's projections of the states", "program": "our DFT code", "known_error": "In our tests on 61 crystals, our DFT code and VASP agreed within 0.05 eV on a centre and 1 point on a share nine times in ten, but another choice of orbitals often changes a share by 10 to 60% of itself, and typically moves a centre by 0.1 eV, or by 0.3 for an early metal's d and 0.7 for a metal's p."}, "notes": ["Our DFT code projects the states on free atoms' orbitals, made orthogonal by Löwdin's method, and our own script averages over energy, so counts and shares are approximate.", "A shell's centre is the mean energy of the middle 80% of its filled states, over all its element's atoms, and its marks are the means around their 10% and 90% points. Its count includes its share of the bonds, so a formally empty shell has one too.", "Energies are from the Fermi level, and states are counted down to −17 eV. A shell may have gaps between its marks, so its centre is a mean and needn't be a level. Weight in a distant band can pull a mark far out, and the centre too.", "Densities of states are of both spins, and are converged to about 5%, except beside narrow peaks and in dips. Those at the Fermi level are averaged over about 0.1 eV, so beside a steep edge they take in its tail.", "The rest of the states lies in shells that aren't named, such as most elements' outer s, or in no orbital, as between the atoms. Most metals' empty p shells aren't projected on, so their neighbours' counts and shares take in part of that weight.", "The empty d shell of Sr is projected on for the shares, and not for the counts.", "The d shell of Sr is wide enough to take in part of the neighbours' states, so its weight at the Fermi level can be too high."], "caution": "The crystal's structure or ground state is in some doubt; see the notes after the results.", "structure": {"cell": {"a": 4.648, "c": 9.441}, "sites": [["Sr", "2a", 0, 0, 0], ["Ga", "4d", 0, 0.5, 0.25], ["Si", "4e", 0, 0, 0.3717]], "relaxed_in": "r²SCAN", "starting_structure": "a calculated one from the Alexandria database"}, "values": {"filled_shells": {"Ga 4s": {"electrons_per_atom": 1.3, "centre_eV": -6.3, "lower_mark_eV": -10.7, "upper_mark_eV": -1.3}, "Ga 4p": {"electrons_per_atom": 2.2, "centre_eV": -4.07, "lower_mark_eV": -9.8, "upper_mark_eV": -0.7}, "Si 3p": {"electrons_per_atom": 3.0, "centre_eV": -4.01, "lower_mark_eV": -8.0, "upper_mark_eV": -1.4}}, "states_at_the_fermi_level_per_eV_per_atom": 0.3, "mean_states_per_eV_per_atom_in_ranges_from_the_fermi_level": {"−1.5 to 0 eV": 0.27, "−0.3 to 0 eV": 0.32, "0 to 0.3 eV": 0.31, "0 to 1.5 eV": 0.41}, "shares_at_the_fermi_level_percent": {"Ga 4p": 36, "Si 3p": 21, "Sr 4d": 17, "Ga 4s": 12, "the rest": 14}, "states_at_the_fermi_level_per_eV_per_atom_of_its_element": {"Sr 4d": 0.27, "Ga 4s": 0.088, "Ga 4p": 0.28, "Si 3p": 0.16}}, "ground_state": {"method": "r²SCAN", "program": "our DFT code", "energy_above_hull_meV_per_atom": 130, "magnetic_order": "none"}, "notes_on_the_results": {"notes": ["Within 1.5 eV of the Fermi level the density of states, per eV and atom and averaged over about 0.1 eV, is highest (0.57) at the upper end of that range. Within 1.5 eV of the Fermi level it is lowest (0.19) at −0.85 eV.", "The remaining notes are on the crystal's structure and ground state.", "Another structure of this formula, one built by analogy with a form of SrAl₂Si₂, in space group P-3m1, lies 15 meV per atom below the crystal."]}, "run_times": {"this_property": ["Our DFT code, r²SCAN single point with density of states, 2 runs (5 atoms, 9×9×9 k-mesh, 16×16×16 k-mesh for the density of states): 25 to 27 s each on 4 vCPUs (Intel Xeon).", "Of these, the runs added for the analysis of the shells (methods run: r²SCAN) used 1.7 vCPU-minutes.", "Of these, the runs added for the analysis of the Fermi level (methods run: r²SCAN) used 1.8 vCPU-minutes.", "A calculation may also rest on runs that weren't added for it."]}}